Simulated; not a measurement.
{"material": "amorphous Al₅₄B₂₆Si₂₀ oxide", "nominal_atomic_percent": {"Al": 20.77, "B": 10.0, "O": 61.54, "Si": 7.69}, "how_its_cells_were_made": "The learned potential PET-MAD-S 1.6 cooled 6 melts of about 100 atoms (starting temperature 3300 to 4400 K) at 92 to 120 K/ps, with its pressure corrected to DFT's, to 45% of their starting temperature, and then to 300 K in a few ps. VASP, in r²SCAN+rVV10 without spin, then relaxed each glass's atoms and volume at 0 K. Springs kept the hot anions from pairing. So fast a quench leaves more disorder than a real glass has, and the composition may really crystallise or unmix.", "cell": "Number 1 of 6. One cell's values scatter about the glass's.", "atoms_in_the_cell": {"Al": 20, "B": 10, "O": 61, "Si": 8}, "structure": {"method": "A learned potential's quench, last relaxed in r²SCAN+rVV10 by our DFT code.", "cubic_cell_side_angstrom": 10.515, "positions_angstrom": {"Al": [[5.46, 2.82, 0.84], [0.26, 9.26, 1.8], [8.99, 6.19, 8.91], [10.16, 2.21, 1.83], [7.05, 1.07, 8.01], [4.31, 7.48, 9.98], [5.97, 4.96, 8.91], [1.17, 3.53, 4.34], [0.4, 4.4, 9.48], [2.09, 8.7, 4.54], [1.79, 0.69, 5.56], [4.74, 6.31, 4.4], [7.41, 9.83, 5.49], [6.1, 10.46, 1.58], [3.31, 5.1, 0.2], [3.97, 0.32, 10.04], [7.38, 4.64, 6.64], [8.26, 8.53, 7.95], [0.38, 8.27, 6.83], [3.16, 9.87, 1.81]], "B": [[5.58, 9.34, 8.52], [9.38, 0.42, 6.9], [2.96, 2.0, 7.9], [9.29, 6.97, 2.17], [5.02, 3.01, 7.34], [6.79, 7.09, 5.87], [5.14, 6.53, 1.84], [1.98, 6.33, 4.81], [9.81, 4.68, 2.83], [8.22, 3.2, 3.9]], "O": [[6.92, 9.8, 8.38], [0.81, 2.17, 0.56], [1.82, 9.19, 2.74], [7.45, 8.29, 6.33], [1.06, 7.2, 5.37], [8.06, 1.82, 9.19], [1.47, 8.13, 8.21], [2.87, 0.87, 0.96], [8.03, 0.65, 6.57], [9.02, 2.08, 3.62], [4.71, 1.91, 4.3], [7.19, 0.66, 2.66], [2.01, 5.04, 4.53], [5.6, 6.95, 3.01], [7.09, 3.15, 4.69], [3.68, 3.13, 7.56], [9.51, 7.26, 7.56], [4.51, 5.59, 9.5], [7.53, 5.99, 5.59], [0.5, 3.56, 8.0], [10.38, 3.75, 5.43], [5.95, 3.27, 2.39], [6.55, 3.71, 10.16], [8.66, 2.69, 1.06], [0.28, 3.7, 2.72], [5.46, 7.14, 5.75], [2.91, 1.7, 9.3], [8.74, 9.96, 4.4], [5.77, 7.02, 0.62], [4.67, 10.22, 2.71], [4.85, 4.57, 4.48], [4.63, 10.29, 8.56], [10.14, 5.93, 2.45], [8.49, 3.41, 7.08], [1.01, 9.59, 5.66], [5.69, 1.86, 7.36], [8.58, 4.4, 3.35], [2.43, 1.16, 7.07], [2.61, 6.87, 10.25], [1.92, 4.12, 10.24], [5.82, 10.16, 5.1], [7.43, 5.62, 8.25], [9.95, 0.36, 2.16], [0.68, 8.67, 0.22], [9.62, 8.22, 2.49], [4.03, 5.8, 1.65], [3.92, 9.14, 0.36], [3.21, 10.2, 4.79], [5.73, 4.21, 7.29], [9.61, 9.69, 7.44], [9.13, 4.4, 9.73], [5.36, 8.03, 8.71], [1.62, 1.89, 4.34], [3.77, 3.28, 0.7], [8.14, 6.7, 1.46], [0.19, 6.21, 9.62], [3.1, 7.15, 4.39], [10.28, 1.4, 6.71], [8.11, 7.66, 9.62], [5.46, 1.09, 0.38], [7.05, 9.24, 0.87]], "Si": [[5.57, 3.27, 3.94], [10.03, 3.08, 6.82], [1.22, 7.56, 9.69], [2.37, 2.42, 0.23], [4.64, 0.29, 4.29], [8.16, 3.11, 10.13], [7.29, 7.73, 0.54], [8.66, 0.5, 3.23]]}}, "density": {"method": "The volume that VASP's r²SCAN+rVV10 gave after the learned potential's quench.", "known_error": "It was 4% from the measured density (root mean square) in 45 oxide glasses and dense films.", "g_per_cm3": 2.64}, "thermal_conductivity": {"method": "Calculated by the harmonic theory of Allen and Feldman, in r²SCAN+rVV10 without spin, by our plane-wave PAW DFT code. That relaxed the cell's atoms again at its volume, to 0.003 eV/Å, and found its force constants by perturbation theory, at 500 eV and Γ. They were interpolated to 4×4×4 wavevectors, with the long-ranged forces of the Born charges. A mode's diffusivity sums its couplings to the others by the heat flux, and we gave that sum's delta function a Gaussian's standard deviation of 1.7 meV, which is four spacings of the lower half of the modes. The modes have Bose–Einstein statistics, and the structure is frozen at every temperature. Anharmonicity, the long free paths of sound waves, any electrons' heat and a film's interfaces are left out.", "known_error": "It usually reads low, and it failed its check on films. For about 55 bulk oxide glasses at room temperature, it gave a median 0.8 of the measured value, and 0.65 to 1.1 for eight in ten. About a quarter of those were measured as diffusivities, which we multiplied by our own heat capacities. For 19 oxide and nitride films the median was 0.8 too, but that range was 0.5 to 1.6, and it predicted the changes between one laboratory's films no better than assuming none. In–Zn and In–Ga–Zn oxides read 0.45 to 0.75, and no oxide of Hf or Zr could be checked. Other temperatures are nearly unchecked, and the cold values can be much lower still, as Si₃N₄'s was at 100 K.", "at_300_k_w_per_m_k": 1.02, "along_x_y_and_z_at_300_k_w_per_m_k": [1.04, 1.19, 0.826], "by_temperature_w_per_m_k": {"100 K": 0.451, "150 K": 0.66, "200 K": 0.816, "250 K": 0.933, "300 K": 1.02, "400 K": 1.13, "500 K": 1.2, "600 K": 1.25}}, "dielectric_response": {"method": "Perturbation theory in r²SCAN+rVV10 by our DFT code, on a shifted 2×2×2 mesh, with the ions' part from the harmonic modes at Γ. One soft mode can dominate that part in a cell.", "known_error": "These weren't themselves checked against measurements. In 356 oxide cells both constants were a median 2% above those of a method in VASP, whose static constant erred by about 25% against measured oxides. That one was 1.6 to 1.8 times too high for five of nine films with much La or Zr, and only 0.4 to 0.6 of the four highest measured constants, those of Nb₂O₅, SrTa₂O₆, LaLuO₃ and a bismuth borate.", "electronic_dielectric_constant": 2.51, "static_dielectric_constant": 6.09, "mean_born_charges_e": {"Al": 2.77, "B": 2.16, "O": -1.68, "Si": 3.22}}, "run_times": ["r²SCAN+rVV10 relaxation, perturbation theory with a field and Allen–Feldman sums in our DFT code (99 atoms): 370 s on 16 vCPUs (AMD EPYC)."]}